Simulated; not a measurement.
{"formula": "Rh2Ge3Se3", "space_group": "R-3", "property": "point defect", "of": {"defect": "As on Se's site", "site": ["Se", "18f", 0.0242, 0.1866, 0.3338]}, "method": {"name": "HSE06 supercell at one k-point, with the atoms held where r²SCAN left them after a search in PBEsol, and corrected for its size", "program": "VASP 6.6.1, with our DFT code for the band gap and the permittivities, and pydefect 0.10.1 for the correction"}, "notes": ["This method can miss carriers that trap themselves on low-spin Co in its oxides, so it may miss one on Rh here, and a shallow level may in truth be deep.", "Only the nearest neighbours are listed, so longer bonds may be left out.", "A shallow level's depth isn't the hybrid's own, since the model takes its mass and permittivity from the study in r²SCAN."], "caution": "Some of these results are doubtful; see the notes after them.", "structure": {"cell": {"a": 12.125, "c": 14.93}, "sites": [["Rh", "6c", 0, 0, 0.2469], ["Rh", "18f", 0.0011, 0.4973, 0.2491], ["Ge", "18f", 0.0106, 0.174, 0.8391], ["Ge", "18f", 0.0587, 0.6036, 0.106], ["Se", "18f", 0.0242, 0.1866, 0.3338], ["Se", "18f", 0.0509, 0.597, 0.5966]], "relaxed_in": "r²SCAN", "starting_structure": "a calculated one from the Materials Project"}, "values": {"host_band_gap_eV": 0.97, "stable_charges": [0, -1], "transition_levels": [{"charges": "0/-1", "above_valence_band_eV": 0.0, "below_conduction_band_eV": 0.97, "kind": "shallow acceptor"}]}, "ground_state": {"method": "r²SCAN", "program": "our DFT code", "energy_above_hull_meV_per_atom": 0, "magnetic_order": "none"}, "notes_on_the_results": {"notes": ["Charges from +1 to −1 were calculated, in a supercell of 64 atoms whose images lie 12.1 Å apart. There, at one mean-value k-point, away from Γ, VASP relaxed nine defect structures with PBEsol, and then, with r²SCAN, the best at each charge that the defect held. A relaxation stops, often at its first step in the second functional, once it is predicted to gain under 4 meV more in the first or 8 meV in the second, and that gain is counted. One that runs out of steps may have up to 50 meV left. The size correction (after Kumagai and Oba) uses a static permittivity of 22. Of two sites it is on the one that is lowest at a charge of −1, by 0.01 eV in PBEsol. Its other charges were started only there, and on another site its levels may differ.", "VASP then ran HSE06 on two of the defect's structures and on the perfect cell, with the atoms held. Those are the states that were stable in r²SCAN or might become so, and the hybrid hasn't tested any other charge. The valence-band top is the perfect cell's highest level, moved by r²SCAN's step from its k-point to the true top, and the gap of 1.0 eV is HSE06's by our DFT code.", "As the Fermi level rises through the gap, the defect's charge goes from 0 to −1. (0/−1) is shallow: no deeper state of its hole was found, and a hydrogen-like model with a calculated band mass of 0.22 free-electron masses binds it by under 0.01 eV. No positive state was found to be stable in the gap.", "Counting from the valence-band top, the study from r²SCAN's energies, in the same gap, has (0/−1) shallow, under 0.01 eV from the valence-band top by a hydrogen-like model.", "At a charge of −1, it has 2 Rh at 2.48 to 2.53 Å and 2 Ge at 2.48 to 2.59 Å, where Se had 2 Rh at 2.50 to 2.55 Å and 2 Ge at 2.52 to 2.68 Å.", "In HSE06 some of the charge is in a band at a charge of 0, so that state is left out.", "These further numbers aren't settled. A state at a charge of 0 isn't counted, since some of the charge is in a band. If it is counted, then by HSE06's own states, at 0 and −1, (0/−1) lies 0.31 eV inside the valence band. The energy of so spread a hole depends on the cell. At its one k-point, the perfect crystal's highest filled level lies 0.62 eV below the valence-band top, and the hole gains up to 0.10 eV by exchange with itself.", "The remaining notes are on the crystal's structure and ground state.", "At its size, the gap in r²SCAN is typically 20 to 40% too narrow, by our tests, and can be under half the real one."], "on_the_method": {"known_error": "Only two deep acceptors' levels were checked, which were 0.06 and 0.13 eV deeper than measured."}}, "run_times": {"this_property": ["Our DFT code, r²SCAN single point (32 atoms, 3×3×3 k-mesh): 26 s on 4 vCPUs (AMD EPYC).", "Our DFT code, HSE06 single point with band energies (32 atoms, 32 k-points, bands at 1 k-point): 5.1 min on 32 vCPUs (AMD EPYC).", "Our DFT code, HSE06 single point (32 atoms, 32 k-points): 3.8 min on 32 vCPUs (AMD EPYC).", "Our DFT code, r²SCAN single point with band energies (32 atoms, 32 k-points, bands at 4 k-points): 14 s on 16 vCPUs (AMD EPYC).", "Our DFT code, r²SCAN DFPT Γ-point phonons, permittivity and Born charges with their ground state (32 atoms, 54 k-points, further k-points of its own for the field's response): 10 min on 16 vCPUs (AMD EPYC).", "pydefect, finite-size charge corrections, 9 runs: 2 to 3 s each on 4 vCPUs (AMD EPYC), summing to 22 s.", "Its runs, timed or not, include those on the perfect crystal, and the semilocal search for the defect's structures."]}}